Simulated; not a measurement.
{"formula": "TbPtGa", "space_group": "Pnma", "property": "orbital make-up of the electronic states", "method": {"name": "r²SCAN, with Löwdin's projections of the states", "program": "our DFT code", "known_error": "In our tests on 61 crystals, our DFT code and VASP agreed within 0.05 eV on a centre and 1 point on a share nine times in ten, but another choice of orbitals often changes a share by 10 to 60% of itself, and typically moves a centre by 0.1 eV, or by 0.3 for an early metal's d and 0.7 for a metal's p."}, "notes": ["Our DFT code projects the states on free atoms' orbitals, made orthogonal by Löwdin's method, and our own script averages over energy, so counts and shares are approximate.", "A shell's centre is the mean energy of the middle 80% of its filled states, over all its element's atoms, and its marks are the means around their 10% and 90% points. Its count includes its share of the bonds, so a formally empty shell has one too.", "Energies are from the Fermi level, and states are counted down to −12 eV, or −17 for Tb 5d, Ga 4s and Ga 4p. A shell may have gaps between its marks, so its centre is a mean and needn't be a level. Weight in a distant band can pull a mark far out, and the centre too.", "Densities of states are of both spins, and are converged to about 5%, except beside narrow peaks and in dips. Those at the Fermi level are averaged over about 0.1 eV, so beside a steep edge they take in its tail.", "The rest of the states lies in shells that aren't named, such as most elements' outer s, or in no orbital, as between the atoms. Most metals' empty p shells aren't projected on, so their neighbours' counts and shares take in part of that weight.", "The d shell of Tb is wide enough to take in part of the neighbours' states, so its weight in the filled states and at the Fermi level can be too high.", "These states are calculated without spin–orbit coupling, which would split Pt 5d.", "The remaining notes are on the crystal's structure and ground state.", "Tb is calculated as trivalent, with its 4f electrons held in the core, so their moment and levels are left out. Its PAW file is pslibrary's, regenerated with an added f projector that was set by agreement with VASP.", "The ground state's values with spin–orbit coupling are our DFT code's without it, plus the changes that VASP finds in r²SCAN, since our DFT code can't add it with our PAW files that hold 4f electrons in the core."], "caution": "The crystal's structure or ground state is in some doubt; see the notes after the results.", "values": {"filled_shells": {"Tb 5d": {"electrons_per_atom": 2.1, "centre_eV": -2.85, "lower_mark_eV": -6.6, "upper_mark_eV": -0.4}, "Pt 5d": {"electrons_per_atom": 8.9, "centre_eV": -3.68, "lower_mark_eV": -4.8, "upper_mark_eV": -2.5}, "Ga 4s": {"electrons_per_atom": 1.2, "centre_eV": -6.8, "lower_mark_eV": -8.7, "upper_mark_eV": -2.0}, "Ga 4p": {"electrons_per_atom": 2.3, "centre_eV": -2.92, "lower_mark_eV": -5.8, "upper_mark_eV": -0.4}}, "states_at_the_fermi_level_per_eV_per_atom": 0.5, "mean_states_per_eV_per_atom_in_ranges_from_the_fermi_level": {"−1.5 to 0 eV": 0.5, "−0.3 to 0 eV": 0.5, "0 to 0.3 eV": 0.53, "0 to 1.5 eV": 0.44}, "shares_at_the_fermi_level_percent": {"Ga 4p": 37, "Tb 5d": 37, "Pt 5d": 14, "Ga 4s": 3, "the rest": 10}, "states_at_the_fermi_level_per_eV_per_atom_of_its_element": {"Tb 5d": 0.55, "Pt 5d": 0.21, "Ga 4s": 0.043, "Ga 4p": 0.56}}, "structure": {"cell": {"a": 6.937, "b": 4.421, "c": 7.621}, "sites": [["Tb", "4c", 0.0147, 0.25, 0.1996], ["Pt", "4c", 0.2797, 0.25, 0.9043], ["Ga", "4c", 0.1742, 0.25, 0.5771]], "relaxed_in": "r²SCAN", "starting_structure": "a measured one from the Crystallography Open Database"}, "ground_state": {"method": "r²SCAN", "program": "our DFT code", "energy_above_hull_meV_per_atom": 0, "magnetic_order_without_4f_moments": "none"}, "notes_on_the_results": {"notes": ["Within 1.5 eV of the Fermi level the density of states, per eV and atom and averaged over about 0.1 eV, is highest (0.67) at −0.70 eV. It stays above half of that from −1.28 to +0.93 eV. Within 1.5 eV of the Fermi level it is lowest (0.24) at the lower end of that range.", "The remaining notes are on the crystal's structure and ground state.", "Learned potentials relaxed some other structures of this formula and put them higher, and DFT didn't calculate them, so one may still be lower."]}, "run_times": {"this_property": ["Our DFT code, r²SCAN single point with density of states (12 atoms, 200 k-points, 1,350-point k-mesh for the density of states): 37 s on 16 vCPUs (AMD EPYC)."]}}